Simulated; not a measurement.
{"formula": "Nb2VAuN", "space_group": "P4/mmm", "property": "plasma frequency and Fermi velocity", "method": {"name": "r²SCAN", "program": "The DFT code and BoltzTraP2 26.3.1", "known_error": "In our tests on 28 metals, its plasma frequencies missed the measured ones by 13% in the median and were mostly too high, most of all in the magnets Fe and FeSn, at 1.7 and 2.6 times the measured."}, "notes": ["BoltzTraP2 interpolated the bands from 2312 irreducible k-points. The sums over the Fermi surface are at 300 K, without spin–orbit coupling. The plasma frequency is Drude's, unscreened. All electrons are taken to have one mean free path λ, which isn't calculated. Correlations that make electrons heavier are left out.", "These are the figures of the magnetic order that is given, and can change much with that order.", "The remaining notes are on the crystal's structure and ground state.", "r²SCAN can give a metal moments that are too large, or that the real one lacks, and can choose the wrong order."], "values": {"plasma_frequency_eV": 3.45, "rms_fermi_velocity_1e5_m_per_s": 2.79, "resistivity_times_mean_free_path_1e-16_ohm_m2": 12.8, "lowest_plasma_frequency_eV": 2.47, "highest_plasma_frequency_eV": 3.85, "resistivity_times_mean_free_path_along_best_axis_1e-16_ohm_m2": 10.3, "resistivity_times_mean_free_path_along_worst_axis_1e-16_ohm_m2": 24.9}, "structure": {"cell": {"a": 4.229, "c": 4.052}, "sites": [["Nb", "2e", 0, 0.5, 0.5], ["V", "1a", 0, 0, 0], ["Au", "1c", 0.5, 0.5, 0], ["N", "1b", 0, 0, 0.5]], "relaxed_in": "r²SCAN", "starting_structure": "a calculated one from the Alexandria database"}, "ground_state": {"method": "r²SCAN", "program": "dft", "energy_above_hull_meV_per_atom": 67, "magnetic_order": "antiferromagnetic"}, "notes_on_the_results": {"notes": ["The plasma frequency is 3.85 eV in the ab plane and 2.47 along c, with a root mean square of 3.45. On their own k-mesh, these sums have 0.85 states per eV and atom at the Fermi level.", "The resistivity times λ is 10.3 × 10⁻¹⁶ Ω m² in the ab plane and 24.9 along c, with a harmonic mean of 12.8."]}, "run_times": {"this_property": ["r²SCAN single point with band energies, 11 runs (10 atoms, 576 k-points, spin-polarised): from 15 s (bands at 354 k-points) to 43 s (bands at 320 k-points) on 16 vCPUs, summing to 5.6 min.", "BoltzTraP2, band interpolation and Boltzmann transport, 5 runs (10 atoms, 14 bands): from 5 s (60 irreducible k-points) to 50 s (2,312 irreducible k-points) on 4 vCPUs (AMD EPYC), summing to 78 s.", "Together these used 95 vCPU-minutes."]}}